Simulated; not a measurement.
{"formula": "CaAcPH2", "space_group": "Cmcm", "property": "effective masses", "method": {"name": "r²SCAN without spin–orbit coupling or phonons, as the bare bands' conductivity masses, averaged over each edge's carriers at 300 K", "program": "The DFT code and BoltzTraP2 26.3.1", "known_error": "In our tests against HSE06 with spin–orbit coupling, r²SCAN's mean masses were 8% off for the electrons of 12 semiconductors and 13% off for the holes of nine, which were mostly too light."}, "notes": ["A carrier's mass is the harmonic mean over directions.", "The distance to the next band is the least at one k-point, among the states within 0.1 eV of the edge.", "Coordinates of k are in the reciprocal axes of the conventional cell."], "caution": "Some of these results are doubtful; see the notes after them.", "values": {"electron_mass_mₑ": 0.36, "electron_masses_by_direction_mₑ": {"along c": 0.25, "along b": 0.47, "along a": 0.47}, "electron_density_of_states_mass_mₑ": 0.59, "effective_density_of_conduction_states_at_300_K_per_cm3": 1.1e+19, "conduction_bottom_at": "Γ", "distance_to_the_next_conduction_band_eV": 0.48, "hole_mass_mₑ": 0.35, "hole_masses_by_direction_mₑ": {"along c": 0.15, "along a": 0.92, "along b": 1.0}, "hole_density_of_states_mass_mₑ": 0.51, "effective_density_of_valence_states_at_300_K_per_cm3": 9.1e+18, "valence_top_at": "zone-boundary point k = (0, 1, 0)", "distance_to_the_next_valence_band_eV": 0.45}, "structure": {"cell": {"a": 4.113, "b": 12.03, "c": 7.648}, "sites": [["Ca", "4a", 0, 0, 0], ["Ac", "4c", 0, 0.2646, 0.25], ["P", "4c", 0, 0.5622, 0.25], ["H", "8f", 0, 0.1848, 0.5677]], "relaxed_in": "r²SCAN", "starting_structure": "a calculated one from the Alexandria database"}, "ground_state": {"method": "r²SCAN", "program": "dft", "energy_above_hull_meV_per_atom": 21, "magnetic_order": "none"}, "notes_on_the_results": {"notes": ["HSE06 puts the conduction bottom near k = (0.43, 1, 0), so the electrons' masses may differ from these.", "The remaining notes are on the crystal's structure and ground state.", "At its size, the gap in r²SCAN is typically 20 to 40% too narrow, by our tests, and can be under half the real one."]}, "run_times": {"this_property": ["r²SCAN single point with band energies (10 atoms, 48 k-points, bands at 60 k-points): 20 s on 4 vCPUs (Intel Xeon).", "r²SCAN single point with band energies, 5 runs (10 atoms, 48 k-points): from 6 s (bands at 248 k-points) to 16 s (bands at 320 k-points) on 16 vCPUs, summing to 50 s.", "BoltzTraP2, band interpolation and Boltzmann transport (10 atoms, 3 bands, 745 irreducible k-points): 25 s on 4 vCPUs (AMD EPYC).", "Together these used 16 vCPU-minutes."]}}